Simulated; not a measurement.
{"material": "Pnma PdGe(011) on R-3m PtCoO₂(0001)", "family": "joints between two conductors", "design": {"substrate": "PtCoO2", "film": "PdGe", "fit": 1}, "method": "One abrupt interface between two stoichiometric slabs in vacuum, at 0 K, with the film strained to the substrate. Indices are on the axes of each space group's standard setting. Each crystal was relaxed beforehand in r²SCAN+rVV10 in VASP. The learned potential PET-MAD ranked its faces and endings, and with D3 chose the arrangement, and but for magnetic metals and some other magnets set the film's thinning and inner displacements and each slab's far face, which DFT holds as they are. r²SCAN+rVV10 in our DFT code (PAW, 480 eV, dipole correction) relaxed up to 6 Å on each side of the interface, and the same atoms of each slab alone, for up to three pairs of endings. The values are those of the pair with the highest work of separation less the cost of its two cuts, which is the potential's less what the bare slabs gain in DFT.", "check_against_measurements": {"summary": "The works were compared with published values for 30 pairs. The 6 pairs of solid elements, whose values rest on estimated surface energies, were 0.27 J/m² off (root mean square), but the 24 of a metal on a carbide, nitride or boride, mostly measured as liquid drops and then raised by 28% (the median by which the solid metals' calculated surface energies exceed their liquids' measured surface tensions), were 1.3 J/m² too high on average, and their differences hardly beat predicting none (1.15 against 1.26 J/m²). The work functions of 41 faces, nearly all of elements, were 0.31 eV off, and 0.11 eV too low on average. Works between other compounds, and the distance, are unchecked. About a fifth of the library was added after this comparison: most of its magnets, ordered alloys and semimetals, every crystal of over 24 atoms, and those with Pr, Nd or a noble gas.", "properties": {"work of separation": {"bar": "missed, with an error in a change of 1.18 J/m², against a bar of 0.45 and 1.44 for predicting no change", "least_change_taken_as_resolved": "1.45 J/m²"}, "contact potential": {"bar": "missed, with an error in a change of 0.41 eV, against a bar of 0.30 and 0.82 for predicting no change", "least_change_taken_as_resolved": "0.45 eV"}}}, "warnings": ["Nothing tests how far the two crystals would react in time, or whether this interface could be grown. Other faces, endings or oxygen contents can give very different values."], "substrate": {"formula": "PtCoO2", "space_group": "R-3m", "lattice_lengths_A": [2.815, 2.815, 17.819], "face": "(0001)", "cells_in_the_ending": 1, "outer_planes_before_relaxing": "Pt, O at 2.0 Å, Co at 3.0 Å", "on_the_relaxed_bare_face": "each element's outermost atom lies at a depth of 0.0 Å for Pt, 2.1 Å for O and 3.0 Å for Co", "bare_work_function_eV": 5.26}, "film": {"formula": "PdGe", "space_group": "Pnma", "lattice_lengths_A": [5.766, 3.518, 6.301], "face": "(011)", "cells_in_the_ending": 1, "outer_planes_before_relaxing": "Ge₂, Pd₂ at 0.8 Å, Pd₂ at 1.2 Å, Ge₂ at 2.0 Å", "on_the_relaxed_bare_face": "each element's outermost atom lies at a depth of 0.0 Å for Ge and 0.9 Å for Pd", "note": "The lattice lengths are the unstrained crystal's, and the bare levels the strained film's.", "bare_work_function_eV": 4.75}, "fit": "2 cells of PdGe(011) on 12 of PtCoO₂(0001), with [100] along [1-210], in 82.4 Å² and 160 atoms; the film is strained by +1.4% and −2.3% in the plane and +0.9% along its normal", "values": {"work_of_separation_J_per_m2": 4.08, "shortest_distance_across_A": 2.27, "contact_potential_eV": -0.51}, "standard_errors": {}, "definitions": {"work_of_separation_J_per_m2": "The energy to part the interface into two relaxed slabs, with the film still strained.", "shortest_distance_across_A": "The shortest distance between an atom of the substrate and one of the film.", "contact_potential_eV": "The film's work function less the substrate's, on the bare faces that join."}, "search": ["the learned potential PET-MAD, with D3's dispersion, relaxed 32 placings of 2 pairs of endings, and has a work of separation of 4.03 J/m² for this one", "PtCoO₂ ends, before relaxing and in one cell of its face, in Pt, O at 2.0 Å, Co at 3.0 Å", "PdGe ends, before relaxing and in one cell of its face, in Ge₂, Pd₂ at 0.8 Å, Pd₂ at 1.2 Å, Ge₂ at 2.0 Å"], "other_endings": [], "bonding": "shortest distance across 2.27 Å (Ge–Pt, the film's atom first); contacts within 1.17 times their covalent radii and 0.7 Å of both atoms' shortest: Ge–Pt 12.1 per nm² at 2.27–3.00 Å, Pd–Pt 15.8 per nm² at 2.76–3.07 Å", "structure": {"cell_A": [[-5.631, 0.0, 0.0], [0.0, -14.629, 0.0], [0.0, 0.0, 35.84]], "symbols": "O Co O Pt O Co O Pt O Co O Pt O Co O Pt O Co O Pt O Co O Pt O Co O Pt O Co O Pt O Co O Pt O Co O Pt O Co O Pt O Co O Pt O Co O Pt O Co O Pt O Co O Pt O Co O Pt O Co O Pt O Co O Pt O Co O Pt O Co O Pt O Co O Pt O Co O Pt O Co O Pt O Co O Pt Ge Ge Pd Pd Pd Pd Ge Ge Ge Ge Pd Pd Pd Pd Ge Ge Ge Ge Pd Pd Pd Pd Ge Ge Ge Ge Pd Pd Pd Pd Ge Ge Ge Ge Pd Pd Pd Pd Ge Ge Ge Ge Pd Pd Pd Pd Ge Ge Ge Ge Pd Pd Pd Pd Ge Ge Ge Ge Pd Pd Pd Pd Ge Ge", "substrate_atoms": 96, "positions_from_the_learned_potential_A": [[-2.81, -11.38, 6.56], [-4.22, -10.57, 7.43], [-5.63, -9.75, 8.43], [-0.0, -9.75, 10.4], [-0.0, -9.73, 12.41], [-2.82, -11.38, 13.36], [-4.22, -10.57, 14.34], [-4.26, -10.64, 16.53], [-5.63, -11.38, 6.56], [-1.41, -10.57, 7.43], [-2.81, -9.75, 8.43], [-2.82, -9.75, 10.4], [-2.82, -9.75, 12.41], [-5.62, -11.37, 13.34], [-1.4, -10.58, 14.29], [-1.47, -10.7, 16.36], [-1.41, -8.94, 6.56], [-2.81, -8.13, 7.43], [-4.22, -7.32, 8.43], [-4.22, -7.32, 10.4], [-4.23, -7.32, 12.41], [-1.42, -8.93, 13.38], [-2.83, -8.12, 14.36], [-2.82, -8.09, 16.56], [-2.81, -6.5, 6.56], [-4.22, -5.69, 7.43], [-5.63, -4.88, 8.43], [-0.0, -4.88, 10.4], [-0.01, -4.87, 12.4], [-2.83, -6.51, 13.36], [-4.22, -5.68, 14.31], [-4.26, -5.66, 16.52], [-4.22, -8.94, 6.56], [-5.63, -8.13, 7.43], [-1.41, -7.32, 8.43], [-1.41, -7.32, 10.4], [-1.41, -7.32, 12.41], [-4.23, -8.94, 13.39], [-0.0, -8.12, 14.33], [-5.56, -8.14, 16.45], [-5.63, -6.5, 6.56], [-1.41, -5.69, 7.43], [-2.81, -4.88, 8.43], [-2.82, -4.88, 10.4], [-2.82, -4.87, 12.4], [-0.0, -6.5, 13.37], [-1.43, -5.69, 14.3], [-1.54, -5.64, 16.39], [-1.41, -4.06, 6.56], [-2.81, -3.25, 7.43], [-4.22, -2.44, 8.43], [-4.22, -2.44, 10.4], [-4.22, -2.43, 12.4], [-1.41, -4.06, 13.37], [-2.83, -3.24, 14.31], [-2.81, -3.24, 16.44], [-2.81, -1.63, 6.56], [-4.22, -0.81, 7.43], [-5.63, -0.0, 8.43], [-0.0, -0.0, 10.4], [-5.63, -0.0, 12.39], [-2.81, -1.62, 13.37], [-4.22, -0.81, 14.32], [-4.23, -0.78, 16.48], [-4.22, -4.06, 6.56], [-5.63, -3.25, 7.43], [-1.41, -2.44, 8.43], [-1.41, -2.44, 10.4], [-1.4, -2.43, 12.4], [-4.23, -4.06, 13.36], [-5.63, -3.25, 14.32], [-5.55, -3.24, 16.46], [-5.63, -1.63, 6.56], [-1.41, -0.81, 7.43], [-2.81, -0.0, 8.43], [-2.82, -0.0, 10.4], [-2.81, -0.01, 12.39], [-5.62, -1.62, 13.37], [-1.4, -0.8, 14.31], [-1.46, -0.71, 16.41], [-1.41, -13.82, 6.56], [-2.81, -13.0, 7.43], [-4.22, -12.19, 8.43], [-4.22, -12.19, 10.4], [-4.22, -12.19, 12.39], [-1.41, -13.81, 13.34], [-2.83, -13.01, 14.31], [-2.85, -13.01, 16.46], [-4.22, -13.82, 6.56], [-5.63, -13.0, 7.43], [-1.41, -12.19, 8.43], [-1.41, -12.19, 10.4], [-1.41, -12.18, 12.39], [-4.22, -13.82, 13.34], [-5.61, -13.0, 14.23], [-5.6, -13.02, 16.3], [-4.2, -11.19, 29.28], [-3.31, -7.53, 29.28], [-5.14, -8.99, 28.41], [-2.36, -5.34, 28.4], [-5.1, -6.06, 28.18], [-2.41, -9.71, 28.17], [-0.55, -11.2, 27.46], [-1.32, -7.54, 27.46], [-4.09, -9.51, 26.26], [-3.43, -5.85, 26.26], [-5.21, -7.36, 25.46], [-2.3, -11.02, 25.46], [-5.15, -4.33, 25.11], [-2.36, -7.99, 25.11], [-0.56, -9.49, 24.29], [-1.32, -5.83, 24.29], [-4.14, -7.73, 23.21], [-3.4, -11.39, 23.19], [-5.19, -5.55, 22.43], [-2.33, -9.23, 22.41], [-5.15, -9.87, 22.01], [-2.37, -6.22, 22.08], [-0.58, -7.69, 21.28], [-1.31, -11.35, 21.11], [-4.07, -5.82, 20.19], [-3.32, -9.56, 20.12], [-5.19, -10.9, 19.21], [-2.3, -7.34, 19.32], [-5.06, -8.05, 19.14], [-2.39, -4.49, 18.89], [-0.24, -5.9, 18.29], [-1.32, -9.28, 18.18], [-4.2, -3.88, 29.28], [-3.31, -0.22, 29.28], [-5.14, -1.68, 28.41], [-2.36, -12.65, 28.4], [-5.1, -13.37, 28.18], [-2.41, -2.4, 28.17], [-0.55, -3.89, 27.46], [-1.32, -0.23, 27.46], [-4.09, -2.19, 26.26], [-3.43, -13.16, 26.26], [-5.21, -0.05, 25.46], [-2.3, -3.7, 25.46], [-5.15, -11.64, 25.11], [-2.36, -0.67, 25.11], [-0.56, -2.17, 24.29], [-1.32, -13.15, 24.29], [-4.15, -0.41, 23.18], [-3.38, -4.05, 23.2], [-5.21, -12.87, 22.35], [-2.34, -1.91, 22.37], [-5.15, -2.56, 22.0], [-2.4, -13.52, 22.02], [-0.64, -0.4, 21.2], [-1.3, -4.07, 21.14], [-4.05, -13.13, 20.05], [-3.36, -2.22, 20.06], [-5.19, -3.68, 19.23], [-2.37, -0.02, 18.99], [-5.14, -0.78, 19.06], [-2.43, -11.62, 18.83], [-0.51, -13.14, 18.49], [-1.37, -2.29, 18.2]], "relaxed_positions_A": [[-2.81, -11.38, 6.56], [-4.22, -10.57, 7.43], [-5.63, -9.75, 8.43], [-0.0, -9.75, 10.4], [-0.0, -9.74, 12.4], [-2.82, -11.38, 13.37], [-4.23, -10.57, 14.36], [-4.26, -10.66, 16.55], [-5.63, -11.38, 6.56], [-1.41, -10.57, 7.43], [-2.81, -9.75, 8.43], [-2.82, -9.75, 10.4], [-2.82, -9.76, 12.41], [-5.62, -11.38, 13.35], [-1.4, -10.59, 14.3], [-1.47, -10.67, 16.37], [-1.41, -8.94, 6.56], [-2.81, -8.13, 7.43], [-4.22, -7.32, 8.43], [-4.22, -7.32, 10.4], [-4.23, -7.32, 12.41], [-1.41, -8.94, 13.38], [-2.83, -8.14, 14.36], [-2.8, -8.13, 16.56], [-2.81, -6.5, 6.56], [-4.22, -5.69, 7.43], [-5.63, -4.88, 8.43], [-0.0, -4.88, 10.4], [-0.01, -4.88, 12.4], [-2.83, -6.51, 13.37], [-4.21, -5.69, 14.32], [-4.36, -5.73, 16.49], [-4.22, -8.94, 6.56], [-5.63, -8.13, 7.43], [-1.41, -7.32, 8.43], [-1.41, -7.32, 10.4], [-1.41, -7.33, 12.41], [-4.23, -8.95, 13.39], [0.0, -8.13, 14.34], [-5.57, -8.2, 16.49], [-5.63, -6.5, 6.56], [-1.41, -5.69, 7.43], [-2.81, -4.88, 8.43], [-2.82, -4.88, 10.4], [-2.81, -4.88, 12.4], [-0.0, -6.51, 13.38], [-1.43, -5.7, 14.33], [-1.57, -5.67, 16.43], [-1.41, -4.06, 6.56], [-2.81, -3.25, 7.43], [-4.22, -2.44, 8.43], [-4.22, -2.44, 10.4], [-4.22, -2.44, 12.4], [-1.41, -4.07, 13.38], [-2.83, -3.25, 14.33], [-2.8, -3.26, 16.45], [-2.81, -1.63, 6.56], [-4.22, -0.81, 7.43], [-5.63, -0.0, 8.43], [-0.0, -0.0, 10.4], [-5.63, -0.01, 12.39], [-2.82, -1.64, 13.37], [-4.22, -0.82, 14.34], [-4.23, -0.8, 16.5], [-4.22, -4.06, 6.56], [-5.63, -3.25, 7.43], [-1.41, -2.44, 8.43], [-1.41, -2.44, 10.4], [-1.41, -2.45, 12.41], [-4.23, -4.08, 13.37], [-5.62, -3.26, 14.34], [-5.55, -3.25, 16.48], [-5.63, -1.63, 6.56], [-1.41, -0.81, 7.43], [-2.81, -0.0, 8.43], [-2.82, -0.0, 10.4], [-2.81, -0.02, 12.4], [-5.63, -1.64, 13.37], [-1.4, -0.81, 14.31], [-1.44, -0.76, 16.38], [-1.41, -13.82, 6.56], [-2.81, -13.0, 7.43], [-4.22, -12.19, 8.43], [-4.22, -12.19, 10.4], [-4.21, -12.19, 12.39], [-1.4, -13.82, 13.35], [-2.82, -13.02, 14.33], [-2.81, -13.03, 16.43], [-4.22, -13.82, 6.56], [-5.63, -13.0, 7.43], [-1.41, -12.19, 8.43], [-1.41, -12.19, 10.4], [-1.41, -12.19, 12.39], [-4.22, -13.83, 13.35], [-5.62, -13.0, 14.26], [-5.61, -13.05, 16.34], [-4.2, -11.06, 29.37], [-3.31, -7.4, 29.37], [-5.15, -8.86, 28.5], [-2.37, -5.2, 28.5], [-5.1, -5.92, 28.27], [-2.41, -9.58, 28.27], [-0.55, -11.07, 27.55], [-1.32, -7.41, 27.56], [-4.09, -9.37, 26.36], [-3.43, -5.72, 26.36], [-5.21, -7.23, 25.55], [-2.3, -10.88, 25.55], [-5.15, -4.2, 25.21], [-2.36, -7.85, 25.21], [-0.57, -9.35, 24.39], [-1.32, -5.7, 24.39], [-4.14, -7.64, 23.3], [-3.4, -11.31, 23.29], [-5.19, -5.46, 22.51], [-2.33, -9.15, 22.5], [-5.15, -9.8, 22.12], [-2.38, -6.13, 22.14], [-0.59, -7.62, 21.35], [-1.31, -11.29, 21.17], [-4.08, -5.81, 20.24], [-3.34, -9.55, 20.19], [-5.17, -10.94, 19.32], [-2.33, -7.35, 19.38], [-5.11, -8.07, 19.22], [-2.36, -4.48, 18.94], [-0.21, -5.88, 18.35], [-1.33, -9.29, 18.25], [-4.2, -3.74, 29.37], [-3.31, -0.09, 29.37], [-5.15, -1.55, 28.5], [-2.37, -12.52, 28.5], [-5.1, -13.24, 28.27], [-2.41, -2.27, 28.27], [-0.55, -3.75, 27.55], [-1.32, -0.1, 27.56], [-4.09, -2.06, 26.36], [-3.43, -13.03, 26.36], [-5.21, 0.09, 25.55], [-2.3, -3.57, 25.55], [-5.15, -11.51, 25.21], [-2.36, -0.54, 25.21], [-0.57, -2.04, 24.39], [-1.32, -13.01, 24.39], [-4.15, -0.32, 23.27], [-3.39, -3.96, 23.29], [-5.2, -12.79, 22.42], [-2.33, -1.83, 22.47], [-5.15, -2.47, 22.1], [-2.4, -13.43, 22.14], [-0.65, -0.32, 21.27], [-1.29, -3.98, 21.21], [-4.0, -13.15, 20.12], [-3.34, -2.17, 20.13], [-5.16, -3.63, 19.32], [-2.46, -0.02, 18.83], [-5.17, -0.76, 19.12], [-2.44, -11.62, 18.83], [-0.49, -13.14, 18.55], [-1.37, -2.3, 18.23]], "largest_force_eV_per_A": 0.026}, "run_times": ["structure search with the learned potential PET-MAD and D3 (160 atoms): 282 s on 16 vCPUs (Intel Xeon).", "r²SCAN+rVV10 relaxation of a slab in our DFT code, 3 runs (64 to 160 atoms): 107 to 1,473 s each on 16 vCPUs (Intel Xeon).", "r²SCAN+rVV10 single point of a slab in our DFT code, 3 runs (64 to 160 atoms): 98 to 526 s each on 16 vCPUs (Intel Xeon)."]}